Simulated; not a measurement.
{"formula": "Ti4Co7Sn6", "space_group": "R-3m", "property": "Mössbauer parameters", "of": {"nucleus": "119Sn"}, "method": {"name": "r²SCAN", "program": "dft", "known_error": "In our tests its isomer shifts missed 27 measured ones by 0.12 mm/s on average, and its splittings were typically a quarter off, and too large for tin(II)."}, "notes": ["The parameters are for atoms at rest. Velocities are for the γ ray of 23.87 keV. The splitting has the sign of eQVzz, for the excited level's tabulated quadrupole moment Q of −132 mb (Stone, IAEA, INDC(NDS)-0833, 2021). A site's number counts its element's sites in the structure's order.", "The hyperfine field rests on the calculated magnetic order, leaves out its orbital and dipolar parts, and isn't given as a value. At Sb in Pd₂MnSb it was 15% too large (Phys. Rev. C 13, OSTI 7362589).", "The isomer shift is against CaSnO₃ or SnO₂, from the density at the nucleus by a straight line that is fitted to the measured shifts of 27 sites. How well it ranks similar crystals hasn't been tested.", "Spin–orbit coupling is left out, which can move the gradients at and beside Sn. In our tests it moved some heavy elements' by next to nothing, and Bi's in Bi₂Se₃ by over half.", "The gradients are those of the magnetic state, whose order, uneven filling of the orbitals or slight distortion can give a site a gradient or an asymmetry that the structure's symmetry forbids.", "Where the asymmetry is near 1, the signs and Vzz's axis say little.", "The remaining notes are on the crystal's structure and ground state.", "r²SCAN puts the magnetic metals Cr, Fe and Co too low in energy beside many of their compounds, so one that has been made can seem unstable, most of all where that element is among its competing phases. r²SCAN puts grey tin, the reference for Sn, about 0.1 eV per atom too far below white tin, the metal (against the real difference in Mehl et al., arXiv:2010.07168). So a metal's formation energy can be about 0.1 eV too high for each Sn atom, as our fit to measured intermetallics also finds, with a wide scatter. That changes its energy above the hull only where elemental Sn is a competing phase.", "r²SCAN can give a metal moments that are too large, or that the real one lacks, and can choose the wrong order."], "caution": "The crystal's structure or ground state is in some doubt; see the notes after the results.", "structure": {"cell": {"a": 11.423, "c": 14.432}, "sites": [["Ti", "6c", 0, 0, 0.2178], ["Ti", "18h", 0.1636, 0.8364, 0.5651], ["Co", "3a", 0, 0, 0], ["Co", "3b", 0, 0, 0.5], ["Co", "36i", 0.011, 0.2498, 0.2377], ["Sn", "18h", 0.0964, 0.9036, 0.3863], ["Sn", "18h", 0.1095, 0.8905, 0.9116]], "relaxed_in": "r²SCAN", "starting_structure": "a guess, made by putting other elements into a known structure and scaling its cell"}, "values": {"sites": {"Sn1": {"isomer_shift_mm_per_s": 1.64, "quadrupole_splitting_mm_per_s": -0.77, "Vzz_1e21_V_per_m2": 9.13, "asymmetry": 0.37, "Vzz_axis": "at 45° to its shortest bond (to Co)", "contact_hyperfine_field_T": null}, "Sn2": {"isomer_shift_mm_per_s": 1.64, "quadrupole_splitting_mm_per_s": -0.75, "Vzz_1e21_V_per_m2": 8.03, "asymmetry": 0.87, "Vzz_axis": "at 39° to its shortest bond (to Co)", "contact_hyperfine_field_T": null}}, "mean_isomer_shift_mm_per_s": 1.64}, "ground_state": {"method": "r²SCAN", "program": "dft", "energy_above_hull_meV_per_atom": 258, "magnetic_order": "antiferromagnetic"}, "notes_on_the_results": {"notes": ["At Sn1 the calculation gives a contact hyperfine field of size 4.6 T.", "At Sn2 the calculation gives a contact hyperfine field of size 10.8 T.", "By Löwdin's projections, Sn1's valence shell holds 1.43 s and 3.16 p electrons, of which the p orbital along the axis of Vzz holds 0.96 electrons, and the two across it 1.10 each on average; Sn2's valence shell holds 1.43 s and 3.16 p electrons, of which the p orbital along the axis of Vzz holds 0.96 electrons, and the two across it 1.10 each on average. These counts move charge from anions to cations, so they compare only between sites with like neighbours, and to about 0.03 electron. In our tests an imbalance of under 0.2 electron followed the gradient poorly. In a few test crystals an s electron was worth about +3.6 mm/s of shift, and a p electron −0.4.", "The remaining notes are on the crystal's structure and ground state.", "The crystal's relaxation began in space group Im-3m with 17 atoms in the primitive cell, and didn't keep that symmetry.", "Against the structure on which the magnetic orders were first compared, the lowest one's relaxation strains the crystal by up to 2.4% and shifts atoms by up to 0.45 Å."]}, "run_times": {"this_property": ["r²SCAN single point with electric field gradients, 2 runs (68 atoms, spin-polarised): 6.7 min (4×4×4 k-mesh) and 9.6 min (98 k-points) on 16 vCPUs (Intel Xeon).", "r²SCAN single point (68 atoms, 128 k-points, spin-polarised): 13 min on 16 vCPUs (Intel Xeon).", "Together these used 7.8 vCPU-hours."]}}